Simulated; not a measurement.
{"formula": "CaPd4Sb2", "space_group": "P4_2/mnm", "property": "plasma frequency and Fermi velocity", "method": {"name": "r²SCAN", "program": "The DFT code and BoltzTraP2 26.3.1", "known_error": "In our tests on 28 metals, its plasma frequencies missed the measured ones by 13% in the median and were mostly too high, most of all in the magnets Fe and FeSn, at 1.7 and 2.6 times the measured."}, "notes": ["BoltzTraP2 interpolated the bands from 200 irreducible k-points. The sums over the Fermi surface are at 300 K, without spin–orbit coupling. The plasma frequency is Drude's, unscreened. All electrons are taken to have one mean free path λ, which isn't calculated. Correlations that make electrons heavier are left out."], "values": {"plasma_frequency_eV": 3.42, "rms_fermi_velocity_1e5_m_per_s": 4.08, "resistivity_times_mean_free_path_1e-16_ohm_m2": 19.5, "lowest_plasma_frequency_eV": 2.93, "highest_plasma_frequency_eV": 4.24, "resistivity_times_mean_free_path_along_best_axis_1e-16_ohm_m2": 13.7, "resistivity_times_mean_free_path_along_worst_axis_1e-16_ohm_m2": 24.8}, "structure": {"cell": {"a": 8.085, "c": 4.183}, "sites": [["Ca", "2a", 0, 0, 0], ["Pd", "8i", 0.1556, 0.5871, 0], ["Sb", "4f", 0.2795, 0.2795, 0]], "relaxed_in": "r²SCAN", "starting_structure": "a calculated one from the Alexandria database"}, "ground_state": {"method": "r²SCAN", "program": "dft", "energy_above_hull_meV_per_atom": 27, "magnetic_order": "none"}, "notes_on_the_results": {"notes": ["The plasma frequency is 2.93 eV in the ab plane and 4.24 along c, with a root mean square of 3.42. On their own k-mesh, these sums have 0.53 states per eV and atom at the Fermi level.", "The resistivity times λ is 24.8 × 10⁻¹⁶ Ω m² in the ab plane and 13.7 along c, with a harmonic mean of 19.5."]}, "run_times": {"this_property": ["r²SCAN single point with band energies, 5 runs (14 atoms, 160 k-points): from 10 s (bands at 40 k-points) to 30 s (bands at 320 k-points) on 16 vCPUs (AMD EPYC), summing to 98 s.", "BoltzTraP2, band interpolation and Boltzmann transport, 3 runs (14 atoms, 8 bands): from 3 s (40 irreducible k-points) to 4 s (200 irreducible k-points) on 4 vCPUs (Intel Xeon), summing to 11 s.", "Together these used 27 vCPU-minutes."]}}